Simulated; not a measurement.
{"formula": "C12H17FN2O3", "space_group": "P-1", "property": "band gap", "method": {"name": "HSE06, without phonons or spin–orbit coupling, but for the values that name the coupling", "program": "dft", "known_error": "In our tests on crystals of molecules or rare-gas atoms, HSE06's gap was 2 to 4.6 eV narrower than our G₀W₀'s and 3.8 narrower than one measured band gap, though 0.3 above one edge of absorption."}, "notes": ["Coordinates of k are in the reciprocal axes of the conventional cell."], "values": {"band_gap_eV": 4.06, "gap_type": "direct", "valence_top_at": "zone-boundary point k = (0, 0, 0.5)", "conduction_bottom_at": "zone-boundary point k = (0, 0, 0.5)", "least_direct_gap_eV": 4.06, "band_gap_with_spin_orbit_eV": 4.06}, "structure": {"cell": {"a": 5.299, "b": 9.473, "c": 12.088, "alpha": 81.04, "beta": 85.97, "gamma": 80.74}, "sites": [["C", "2i", 0.0273, 0.2887, 0.0375], ["C", "2i", 0.1307, 0.7643, 0.0436], ["C", "2i", 0.1993, 0.1662, 0.1052], ["C", "2i", 0.2533, 0.1852, 0.6143], ["C", "2i", 0.3029, 0.6429, 0.1125], ["C", "2i", 0.3379, 0.8293, 0.4912], ["C", "2i", 0.3435, 0.384, 0.4655], ["C", "2i", 0.3756, 0.2181, 0.1794], ["C", "2i", 0.3955, 0.0272, 0.3475], ["C", "2i", 0.41, 0.701, 0.5528], ["C", "2i", 0.4703, 0.699, 0.1877], ["C", "2i", 0.4595, 0.9088, 0.7537], ["H", "2i", 0.0032, 0.8255, 0.1007], ["H", "2i", 0.0199, 0.3772, 0.5684], ["H", "2i", 0.0825, 0.0927, 0.1565], ["H", "2i", 0.0998, 0.65, 0.905], ["H", "2i", 0.1444, 0.3655, 0.9906], ["H", "2i", 0.1527, 0.893, 0.5034], ["H", "2i", 0.1844, 0.5703, 0.1637], ["H", "2i", 0.2477, 0.8414, 0.9967], ["H", "2i", 0.2633, 0.2863, 0.236], ["H", "2i", 0.3173, 0.101, 0.0474], ["H", "2i", 0.2876, 0.8781, 0.7244], ["H", "2i", 0.3495, 0.7577, 0.2478], ["H", "2i", 0.3851, 0.9928, 0.8051], ["H", "2i", 0.423, 0.5773, 0.0559], ["H", "2i", 0.4113, 0.2272, 0.8617], ["H", "2i", 0.403, 0.3888, 0.7652], ["H", "2i", 0.5008, 0.2852, 0.1274], ["O", "2i", 0.0983, 0.1365, 0.682], ["O", "2i", 0.1936, 0.0866, 0.3832], ["O", "2i", 0.2703, 0.5034, 0.4124], ["N", "2i", 0.1966, 0.3191, 0.5506], ["N", "2i", 0.4987, 0.8885, 0.4076], ["F", "2i", 0.2532, 0.6439, 0.6325]], "relaxed_in": "r²SCAN+rVV10", "starting_structure": "a measured one from the Crystallography Open Database"}, "ground_state": {"method": "r²SCAN+rVV10", "program": "dft", "energy_above_hull_meV_per_atom": 176, "band_gap_eV": 3.17, "magnetic_order": "none"}, "notes_on_the_results": {"notes": ["Spin–orbit coupling doesn't change the gap in r²SCAN on this structure, and so is taken not to change HSE06's.", "The remaining notes are on the crystal's structure and ground state.", "Its volume ends 6% smaller than in the measured structure from which it began. The calculation leaves out thermal and zero-point expansion."]}, "run_times": {"this_property": ["HSE06 single point with band energies (70 atoms, 12 k-points, bands at 4 k-points): 31 s on 32 vCPUs (Intel Xeon).", "r²SCAN single point, 2 runs (70 atoms): 13 s (16 k-points) and 38 s (80 k-points) on 16 vCPUs (Intel Xeon).", "r²SCAN single point with band energies, 2 runs (70 atoms, 16 k-points): 20 s (bands at 80 k-points) and 24 s (bands at 30 k-points) on 16 vCPUs.", "r²SCAN+SOC single point with band energies (70 atoms, 16 k-points, with a search for the band edges over many further k-points): 38 s on 16 vCPUs (Intel Xeon).", "Together these used 52 vCPU-minutes.", "Of these, the runs added for a study of the band edges with spin–orbit coupling (methods run: r²SCAN, r²SCAN+SOC) used 35 vCPU-minutes.", "A calculation may also rest on runs that weren't added for it."]}}